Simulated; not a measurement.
{"formula": "AgCoIO6", "space_group": "C2", "property": "magnetic ground state among collinear orders", "method": {"name": "r²SCAN", "program": "dft", "known_error": "On insulators without a U in our tests, it told rightly whether a magnet has a net moment or is an antiferromagnet in 124 of 135, missed measured ordered moments by 0.4 μB on average, and gave an order to 9 of 22 that really have none. Its competing phases and elements may have used any of our builds. Put on one zero, their energies agreed within 0.13 meV per atom in nine of ten, but about one magnetic run in fifty ended in another state."}, "notes": ["The moments are spins alone, and a site's is that within a sphere whose radius is about 0.4 of its atom's shortest bond.", "A label such as O2 counts that element's sites, in the structure's order.", "The values with spin–orbit coupling rest on a further run, with no atom moved and the spins started along c. All the others leave it out."], "caution": "Some of these results are doubtful; see the notes after them.", "values": {"magnetic_order": "antiferromagnetic", "kind_of_order_is_decided_in_this_method": false, "net_moment_μB_per_formula_unit": 0.0, "site_moments_μB": {"Ag": [0.35, -0.35], "Co": [0.13, -0.13], "O2": [0.07, -0.07], "O3": [0.05, -0.05]}, "with_spin_orbit": {"sizes_of_spin_moments_μB": {"Ag": 0.35}}, "without_it_on_the_same_k_points": {"sizes_of_spin_moments_μB": {"Ag": 0.35}}, "list_of_orders_from_another_structure_or_filling": [{"order": "parallel spins (0.3 μB on Co)", "energy_meV_per_magnetic_atom": 0}, {"order": "spins opposed in 1/3 of the Ag–Co pairs at 3.79 Å, none of the Co–Co pairs at 4.93 Å, 2/3 of the Ag–Ag pairs at 4.98 Å and 2/3 of the Ag–Co pairs at 6.25 Å (0.2 μB on Ag)", "energy_meV_per_magnetic_atom": 41}, {"order": "spins opposed in 1/3 of the Ag–Co pairs at 3.79 Å, none of the Co–Co pairs at 4.93 Å, 2/3 of the Ag–Ag pairs at 4.98 Å and all of the Ag–Co pairs at 6.25 Å (0.2 μB on Ag)", "energy_meV_per_magnetic_atom": 42}]}, "structure": {"cell": {"a": 5.035, "b": 8.551, "c": 4.919, "beta": 95.67}, "sites": [["Ag", "2a", 0, 0, 0], ["Co", "2b", 0, 0.3348, 0.5], ["I", "2b", 0, 0.6667, 0.5], ["O", "4c", 0.1099, 0.5001, 0.2872], ["O", "4c", 0.167, 0.189, 0.2813], ["O", "4c", 0.1712, 0.8163, 0.2853]], "relaxed_in": "r²SCAN", "starting_structure": "a calculated one from the Alexandria database"}, "ground_state": {"method": "r²SCAN", "program": "dft", "energy_above_hull_meV_per_atom": 9}, "notes_on_the_results": {"notes": ["By their coarse meshes of k-points, the list's energies can be several meV off.", "The runs in the list of orders had another structure, spin state or filling of the orbitals than the ground state, so their energies don't measure the coupling of its spins.", "The crystal's relaxation began in space group P312 with 9 atoms in the primitive cell, and didn't keep that symmetry.", "The magnetic order is undecided, since the lowest states are too close to rank with confidence. One of them has a net moment of 1.0 μB per formula unit, and the values are for another. Spins are parallel out to 4.92 Å, and opposed in half of the Ag–Ag pairs at 4.96 Å and in all at 5.03 Å. The spins form (100) layers 2.5 Å apart, two up and two down.", "No state is clearly lower than this one, of those found from 14 collinear starts. The list's distances and energies, per Ag, are from rougher runs with fewer k-points, on the structure to which parallel spins first relaxed. The order that ends lowest has 2/3 of Ag–Ag at 4.98 Å opposed. With the two compared states relaxed and with the full k-points, this state lies 3.5 meV per Ag above parallel spins. That is within these runs' error. The list leaves out further states, from +47 up.", "Parallel spins gain 9.0 meV per Ag when they are relaxed from this order's own structure. The comparison of the orders is with that state, on a finer k-mesh than the other final runs', on whose own mesh it lies 3.5 meV per Ag below this one.", "The ground state's band edges weren't searched for again with spin–orbit coupling, so its gap with that may be too wide.", "Without a U, the gap in r²SCAN of a compound with moments on an open d shell can be several times too narrow."]}}